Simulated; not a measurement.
{"formula": "C12H18Cu4I4N4", "space_group": "P-1", "property": "Bader charges", "method": {"name": "r²SCAN+rVV10, with Bader's analysis of the density", "program": "our DFT code", "known_error": "In our tests on over 100 crystals, our DFT code's and VASP's mean charges of an element differed by 0.01 e in the median, and by about 0.3 e at most, in perchlorates, where our DFT code's match a calculation with all the electrons."}, "notes": ["Sites are numbered by element in the order of the structure's list, and are given only where an element's atoms differ by 0.05 e or more.", "A Bader charge is not an oxidation state: in a salt it's usually smaller, and in an alloy it also counts how the atoms share the space.", "Our own script averages the atoms' charges, and gives any maximum of the density on a bond between two like atoms of a non-metal or metalloid to those atoms.", "The values leave out spin–orbit coupling.", "The remaining notes are on the crystal's structure and ground state.", "r²SCAN binds monovalent Cu in halides too weakly against divalent Cu and the metal, by 0.3 to 0.5 eV for each Cu atom in our tests against measurement. So it makes the real CuCl, CuBr and CuI unstable, and halides with less Cu too stable.", "r²SCAN+rVV10 puts Cu's and Ag's filled d levels too high, so such a compound's gap is typically 0.6 to 1.1 eV too narrow, and can close."], "values": {"mean_charges_e": {"N": -1.32, "H": 0.05, "Cu": 0.41, "C": 0.36, "I": -0.42}, "charges_of_unlike_sites_e": {"H1": 0.12, "H2": 0.1, "H3": 0.01, "H4": 0.04, "H5": 0.01, "H6": 0.05, "H7": 0.06, "H8": 0.05, "H9": 0.04, "Cu1": 0.46, "Cu2": 0.36, "C1": 0.43, "C2": 0.34, "C3": 1.05, "C4": 0.02, "C5": -0.02, "C6": 0.37}, "mean_basin_volumes_Å3": {"N": 11.5, "H": 6.2, "Cu": 14.8, "C": 8.8, "I": 41.0}}, "structure": {"cell": {"a": 4.169, "b": 10.231, "c": 12.201, "alpha": 108.78, "beta": 95.01, "gamma": 93.72}, "sites": [["N", "2i", 0.0584, 0.2316, 0.2132], ["N", "2i", 0.331, 0.095, 0.2851], ["H", "2i", 0.1305, 0.8987, 0.1619], ["H", "2i", 0.2123, 0.9303, 0.9298], ["H", "2i", 0.1695, 0.9573, 0.4275], ["H", "2i", 0.2385, 0.8754, 0.6076], ["H", "2i", 0.3145, 0.128, 0.5165], ["H", "2i", 0.2941, 0.64, 0.6132], ["H", "2i", 0.3467, 0.4426, 0.3867], ["H", "2i", 0.3706, 0.0492, 0.6917], ["H", "2i", 0.4128, 0.3409, 0.4786], ["Cu", "2i", 0.0223, 0.6111, 0.8442], ["Cu", "2i", 0.4961, 0.4516, 0.8468], ["C", "2i", 0.0342, 0.9043, 0.8546], ["C", "2i", 0.1331, 0.01, 0.1891], ["C", "2i", 0.2796, 0.2282, 0.2978], ["C", "2i", 0.3883, 0.0288, 0.4627], ["C", "2i", 0.4458, 0.3491, 0.3929], ["C", "2i", 0.4507, 0.9515, 0.6387], ["I", "2i", 0.0593, 0.6439, 0.2898], ["I", "2i", 0.4654, 0.3049, -0.0027]], "relaxed_in": "r²SCAN+rVV10", "starting_structure": "a measured one from the Crystallography Open Database"}, "ground_state": {"method": "r²SCAN+rVV10", "program": "our DFT code", "energy_above_hull_meV_per_atom": 170, "magnetic_order": "none"}, "run_times": {"this_property": ["Our DFT code, r²SCAN+rVV10 single point with Bader charges (42 atoms, 96 k-points): 54 s on 16 vCPUs (AMD EPYC)."]}}